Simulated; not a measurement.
{"formula": "SrCuPuS3", "space_group": "Cmcm", "property": "band gap", "method": {"name": "HSE06, without phonons or spin–orbit coupling", "program": "dft", "known_error": "We have no test on such magnets, and in our tests on four magnetic dioxides of actinides HSE06 missed the measured gap by 0.3 eV on average."}, "notes": ["The least direct gap is taken within one spin.", "Spin–orbit coupling, which is left out, splits a partly filled f shell, and may change this gap markedly.", "Coordinates of k are in the reciprocal axes of the conventional cell.", "The remaining notes are on the crystal's structure and ground state.", "A partly filled 5f shell has several states in r²SCAN, and a calculation can end in one that is up to 0.1 eV per atom above the lowest, with another gap and another ranking of the magnetic orders.", "r²SCAN puts the filled 5f levels of plutonium too high and the empty ones too low, so the real gap may be much wider than r²SCAN's.", "r²SCAN can choose the wrong magnetic order, or give one to a crystal that really has none."], "caution": "The crystal's structure or ground state is in some doubt; see the notes after the results.", "values": {"band_gap_eV": 1.26, "gap_type": "indirect", "valence_top_at": "Γ", "conduction_bottom_at": "zone-boundary point k = (0, 1, 0)", "least_direct_gap_eV": 1.42, "least_direct_gap_at": "zone-boundary point k = (0, 1, 0)", "band_gap_with_spin_orbit_eV": null}, "structure": {"cell": {"a": 3.984, "b": 12.991, "c": 10.497}, "sites": [["Sr", "4c", 0, 0.251, 0.25], ["Cu", "4c", 0, 0.5277, 0.25], ["Pu", "4a", 0, 0, 0], ["S", "4c", 0, 0.9239, 0.25], ["S", "8f", 0, 0.3628, 0.5759]], "relaxed_in": "r²SCAN", "starting_structure": "a calculated one from the Alexandria database"}, "ground_state": {"method": "r²SCAN", "program": "dft", "energy_above_hull_meV_per_atom": 0, "band_gap_eV": 0.46, "band_gap_with_spin_orbit_eV": 0.49, "magnetic_order": "ferromagnetic", "kind_of_order_is_decided_in_this_method": false}, "notes_on_the_results": {"notes": ["Both edges belong to the majority spin.", "HSE06 with spin–orbit coupling isn't set up here for magnets. The change that the coupling makes in r²SCAN would leave a gap of 1.29 eV, but what it does to this partly filled shell there needn't hold in HSE06.", "The remaining notes are on the crystal's structure and ground state.", "The ground state's moments on plutonium are the spins alone, without the orbital moments that spin–orbit coupling brings. The real moments on plutonium, and their order, may be quite different, or they may vanish.", "The magnetic order is undecided, since the lowest states are too close to rank with confidence.", "The gap depends on the order: in r²SCAN and on the same k-points, another state, with opposed spins and no net moment, has a gap that is 0.05 eV wider."]}, "run_times": {"this_property": ["HSE06 single point with band energies, 2 runs (12 atoms, 24 k-points, bands at 6 k-points, spin-polarised): 6.9 to 7.8 min each on 16 vCPUs.", "PBEsol+U single point, 2 runs (12 atoms, 12 k-points, spin-polarised): 12 to 42 s each on 4 vCPUs (Intel Xeon).", "PBEsol+U search for the lowest filling of the orbitals (12 atoms, 12 k-points, spin-polarised, light settings): 2.5 min on 4 vCPUs (Intel Xeon).", "Together these used 4.2 vCPU-hours."]}}